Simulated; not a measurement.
{"formula": "La4RhGe3", "space_group": "Pmm2", "property": "Bader charges", "method": {"name": "r²SCAN, with Bader's analysis of the density", "program": "our DFT code", "known_error": "In our tests on over 100 crystals, our DFT code's and VASP's mean charges of an element differed by 0.01 e in the median, and by about 0.3 e at most, in perchlorates, where our DFT code's match a calculation with all the electrons."}, "notes": ["Sites are numbered by element in the order of the structure's list, and are given only where an element's atoms differ by 0.05 e or more.", "A Bader charge is not an oxidation state: in a salt it's usually smaller, and in an alloy it also counts how the atoms share the space.", "Our own script averages the atoms' charges, and gives any maximum of the density on a bond between two like atoms of a non-metal or metalloid to those atoms.", "Electrons between the atoms, as in an electride, count as an atom's unless the density has a maximum there."], "caution": "The crystal's structure or ground state is in some doubt; see the notes after the results.", "structure": {"cell": {"a": 4.257, "b": 4.509, "c": 10.914}, "sites": [["La", "1a", 0, 0, 0], ["La", "1b", 0, 0.5, 0.467], ["La", "1c", 0.5, 0, 0.6984], ["La", "1d", 0.5, 0.5, 0.2016], ["Rh", "1a", 0, 0, 0.2546], ["Ge", "1b", 0, 0.5, 0.7636], ["Ge", "1c", 0.5, 0, 0.4002], ["Ge", "1d", 0.5, 0.5, 0.9173]], "relaxed_in": "r²SCAN", "starting_structure": "a calculated one from the Alexandria database"}, "values": {"mean_charges_e": {"La": 1.26, "Rh": -1.31, "Ge": -1.24}, "charges_of_unlike_sites_e": {"La1": 1.23, "La2": 1.28, "La3": 1.29, "La4": 1.25, "Ge1": -1.22, "Ge2": -1.29, "Ge3": -1.23}, "mean_basin_volumes_Å3": {"La": 24.8, "Rh": 25.8, "Ge": 28.1}}, "ground_state": {"method": "r²SCAN", "program": "our DFT code", "energy_above_hull_meV_per_atom": 101, "magnetic_order": "ferromagnetic", "kind_of_order_is_decided_in_this_method": false}, "notes_on_the_results": {"notes": ["The remaining notes are on the crystal's structure and ground state.", "The magnetic order is undecided, since a rougher run with opposed spins, which are slight within the atomic spheres, ended near or below parallel spins and wasn't followed up. DFT often gives a metal weak moments that the real one lacks, so this one's may not be real."]}, "run_times": {"this_property": ["Our DFT code, r²SCAN single point with Bader charges (8 atoms, 432 k-points, spin-polarised): 58 s on 16 vCPUs (AMD EPYC)."]}}